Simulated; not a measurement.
{"formula": "AgCuCdSiSe4", "space_group": "I-4", "property": "point defect", "of": {"defect": "interstitial H"}, "method": {"name": "r²SCAN supercell at one k-point, searched from several starting structures in PBEsol, corrected for its size, and set against HSE06's band edges", "program": "VASP 6.6.1, with our DFT code for the band edges and the permittivity, and pydefect 0.10.1 for the correction", "known_error": "Hydrogen's levels were 0.07 eV from measured ones on average in eight semiconductors; formation energies were 0.5 eV off for Schottky and Frenkel pairs, nearly all in halides, and a like calculation of neutral oxygen vacancies was 0.8 eV off."}, "notes": ["Charges from +1 to −1 were calculated, in a supercell of 48 atoms whose images lie 10.8 Å apart. There, at one mean-value k-point, away from Γ, VASP relaxed eleven defect structures with PBEsol, and then, with r²SCAN, the best at each charge that the defect held. A relaxation stops, often at its first step in the second functional, once it is predicted to gain under 4 meV more in the first or 8 meV in the second, and that gain is counted. One that runs out of steps may have up to 50 meV left. The size correction (after Kumagai and Oba) uses a static permittivity of 10.1 to 11.6 by axis.", "H₂ is taken as no richer than at 1000 K and 1 bar, and all else is at 0 K.", "Only its likeliest places were calculated, so a lower one may have been missed. Only the nearest neighbours are listed, so longer bonds may be left out.", "The remaining notes are on the crystal's structure and ground state.", "r²SCAN puts Cu's and Ag's filled d levels too high, so such a compound's gap is typically 0.6 to 1.1 eV too narrow, and can close."], "values": {"host_band_gap_eV": 1.37, "stable_charges": [1, -1], "transition_levels": [{"charges": "+1/-1", "above_valence_band_eV": 0.96, "below_conduction_band_eV": 0.42}], "formation_energy_with_fermi_level_at_valence_band_top_eV": {"+1": 0.89, "-1": 2.8}, "formation_energy_with_fermi_level_in_mid_gap_eV": 1.57, "growth_for_these_energies": {"favours_the_defect": "most", "chemical_potentials_from_elements_at_0_K_eV": {"H": -0.71}, "in_equilibrium_with": ["H₂ gas at 1000 K and 1 bar"]}}, "structure": {"cell": {"a": 5.832, "c": 11.269}, "sites": [["Ag", "2a", 0, 0, 0], ["Cu", "2b", 0, 0, 0.5], ["Cd", "2c", 0, 0.5, 0.25], ["Si", "2d", 0, 0.5, 0.75], ["Se", "8g", 0.2054, 0.2622, 0.6265]], "relaxed_in": "r²SCAN", "starting_structure": "a calculated one from the Open Quantum Materials Database"}, "ground_state": {"method": "r²SCAN", "program": "our DFT code", "energy_above_hull_meV_per_atom": 12, "magnetic_order": "none"}, "notes_on_the_results": {"notes": ["Aligned by the mean electrostatic potential, HSE06's valence-band top lies 0.55 eV below r²SCAN's, and its conduction-band bottom 0.17 eV above r²SCAN's, whose gap is 0.66 eV with the supercell's settings. Unless it is said below, a deep level stays put while those edges move, so its depth changes by that edge's shift.", "The level (+1/−1) takes more than one electron at once (negative U), and there the charge 0 lies 0.40 eV higher by a hydrogen-like estimate.", "At a charge of +1, it has 1 Se at 1.54 Å. At a charge of −1, it has 1 Si at 1.49 Å, and one Si atom has moved 0.7 Å towards it."]}, "run_times": {"this_property": ["Our DFT code, r²SCAN single point (8 atoms, 4×4×4 k-mesh): 8 s on 4 vCPUs (AMD EPYC).", "Our DFT code, HSE06 single point with band energies (8 atoms, 75 k-points, bands at 1 k-point): 58 s on 16 vCPUs (AMD EPYC).", "Our DFT code, r²SCAN single point with band energies (8 atoms, 5×5×5 k-mesh, bands at 4 k-points): 15 s on 4 vCPUs (AMD EPYC).", "Our DFT code, r²SCAN DFPT Γ-point phonons, permittivity and Born charges with their ground state (8 atoms, 200 k-points, further k-points of its own for the field's response): 75 s on 16 vCPUs (AMD EPYC).", "pydefect, finite-size charge corrections, 12 runs: 2 to 3 s each on 4 vCPUs (AMD EPYC), summing to 32 s.", "Its runs, timed or not, include those on the perfect crystal, and any on an element, but not those behind its hull of competing phases."]}}